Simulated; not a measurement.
{"material": "amorphous Hf₅₈Zr₄₂ oxide", "nominal_atomic_percent": {"Hf": 19.33, "O": 66.67, "Zr": 14.0}, "how_its_cells_were_made": "The learned potential PET-MAD-S 1.6 cooled 6 melts of about 100 atoms (starting temperature 4000 to 4500 K) at 88 to 99 K/ps, with its pressure corrected to DFT's, to 45% of their starting temperature, and then to 300 K in a few ps. VASP, in r²SCAN+rVV10 without spin, then relaxed each glass's atoms and volume at 0 K. Springs kept the hot anions from pairing. So fast a quench leaves more disorder than a real glass has, and the composition may really crystallise or unmix.", "cell": "Number 3 of 6. One cell's values scatter about the glass's.", "atoms_in_the_cell": {"Hf": 20, "O": 68, "Zr": 14}, "structure": {"method": "A learned potential's quench, last relaxed in r²SCAN+rVV10 by our DFT code.", "cubic_cell_side_angstrom": 10.931, "positions_angstrom": {"Hf": [[10.07, 4.31, 7.24], [10.25, 9.16, 4.98], [6.85, 7.28, 10.86], [7.4, 1.81, 1.41], [4.86, 4.39, 8.61], [7.6, 4.9, 2.01], [4.67, 7.4, 2.75], [4.53, 2.81, 2.4], [2.23, 8.67, 6.08], [7.98, 4.22, 9.58], [5.15, 9.86, 7.06], [7.16, 7.14, 4.81], [5.54, 1.27, 9.45], [3.63, 5.21, 5.72], [2.8, 10.27, 3.46], [6.55, 3.97, 5.05], [0.3, 4.11, 3.79], [2.91, 4.99, 0.84], [2.54, 2.24, 7.86], [10.52, 5.23, 0.64]], "O": [[4.65, 4.73, 1.83], [5.0, 3.58, 6.61], [1.55, 1.06, 9.12], [5.02, 8.11, 0.36], [10.03, 4.33, 5.35], [1.25, 5.02, 10.37], [8.52, 7.59, 6.48], [6.91, 5.56, 6.27], [10.33, 8.8, 9.44], [5.47, 8.46, 8.71], [6.08, 8.28, 6.21], [2.56, 1.87, 5.95], [8.88, 2.86, 8.08], [1.18, 10.0, 4.76], [3.02, 6.84, 1.69], [9.37, 0.47, 8.72], [4.62, 3.41, 4.36], [7.25, 0.64, 10.66], [9.84, 3.73, 10.26], [2.87, 4.28, 7.67], [2.9, 8.07, 4.04], [4.02, 1.07, 3.54], [2.28, 10.03, 10.73], [0.56, 3.02, 7.89], [6.71, 3.13, 2.9], [3.25, 9.25, 7.77], [9.25, 1.86, 1.67], [0.54, 1.8, 0.34], [3.75, 10.16, 5.45], [8.73, 5.59, 8.23], [1.12, 5.11, 2.1], [10.08, 10.33, 0.49], [7.6, 5.37, 3.94], [0.08, 7.38, 4.35], [9.6, 4.6, 2.35], [2.5, 6.75, 6.6], [8.82, 10.5, 5.95], [6.23, 0.17, 5.63], [6.84, 0.17, 2.53], [6.42, 3.03, 8.9], [7.23, 3.58, 0.44], [6.52, 6.61, 1.83], [1.95, 0.55, 2.04], [4.95, 6.22, 4.44], [3.72, 5.42, 9.98], [1.99, 7.66, 9.75], [7.41, 9.11, 0.55], [8.48, 5.85, 0.23], [5.19, 1.48, 0.94], [1.17, 9.13, 2.19], [4.19, 9.49, 2.24], [0.02, 7.17, 0.99], [9.57, 10.61, 3.53], [8.53, 8.41, 4.09], [8.0, 8.0, 9.16], [2.87, 2.97, 1.26], [4.41, 0.95, 7.63], [6.7, 10.93, 8.21], [0.37, 2.23, 3.53], [6.14, 8.6, 3.63], [7.54, 2.47, 5.72], [0.25, 8.63, 6.79], [4.62, 10.59, 10.26], [0.23, 5.93, 7.87], [4.74, 6.05, 7.51], [2.03, 4.79, 4.62], [3.83, 2.54, 9.53], [6.38, 5.68, 9.49]], "Zr": [[3.68, 8.79, 9.76], [5.68, 10.15, 1.07], [10.59, 1.95, 9.42], [7.49, 10.18, 4.17], [6.65, 6.98, 7.74], [8.66, 9.96, 10.02], [4.42, 1.55, 5.48], [0.64, 8.92, 0.14], [2.41, 1.2, 0.17], [1.29, 7.25, 2.83], [8.02, 1.01, 7.03], [9.82, 7.51, 7.95], [2.1, 5.94, 8.67], [10.76, 0.76, 2.29]]}}, "density": {"method": "The volume that VASP's r²SCAN+rVV10 gave after the learned potential's quench.", "known_error": "It was 4% from the measured density (root mean square) in 45 oxide glasses and dense films.", "g_per_cm3": 7.55}, "thermal_conductivity": {"method": "Calculated by the harmonic theory of Allen and Feldman, in r²SCAN+rVV10 without spin, by our plane-wave PAW DFT code. That relaxed the cell's atoms again at its volume, to 0.003 eV/Å, and found its force constants by perturbation theory, at 500 eV and Γ. They were interpolated to 4×4×4 wavevectors, with the long-ranged forces of the Born charges. A mode's diffusivity sums its couplings to the others by the heat flux, and we gave that sum's delta function a Gaussian's standard deviation of 1.1 meV, which is four spacings of the lower half of the modes. The modes have Bose–Einstein statistics, and the structure is frozen at every temperature. Anharmonicity, the long free paths of sound waves, any electrons' heat and a film's interfaces are left out.", "known_error": "It usually reads low, and it failed its check on films. For about 55 bulk oxide glasses at room temperature, it gave a median 0.8 of the measured value, and 0.65 to 1.1 for eight in ten. About a quarter of those were measured as diffusivities, which we multiplied by our own heat capacities. For 19 oxide and nitride films the median was 0.8 too, but that range was 0.5 to 1.6, and it predicted the changes between one laboratory's films no better than assuming none. In–Zn and In–Ga–Zn oxides read 0.45 to 0.75, and no oxide of Hf or Zr could be checked. Other temperatures are nearly unchecked, and the cold values can be much lower still, as Si₃N₄'s was at 100 K.", "cautions": ["Some of these results are doubtful; see the notes after them."], "at_300_k_w_per_m_k": 0.877, "along_x_y_and_z_at_300_k_w_per_m_k": [0.932, 0.865, 0.835], "by_temperature_w_per_m_k": {"100 K": 0.428, "150 K": 0.595, "200 K": 0.721, "250 K": 0.812, "300 K": 0.877, "400 K": 0.959, "500 K": 1.0, "600 K": 1.03}, "notes_on_the_results": {"cautions": ["In this cell, some interpolated modes away from Γ are imaginary, and are left out."]}}, "dielectric_response": {"method": "Perturbation theory in r²SCAN+rVV10 by our DFT code, on a shifted 2×2×2 mesh, with the ions' part from the harmonic modes at Γ. One soft mode can dominate that part in a cell.", "known_error": "These weren't themselves checked against measurements. In 356 oxide cells both constants were a median 2% above those of a method in VASP, whose static constant erred by about 25% against measured oxides. That one was 1.6 to 1.8 times too high for five of nine films with much La or Zr, and only 0.4 to 0.6 of the four highest measured constants, those of Nb₂O₅, SrTa₂O₆, LaLuO₃ and a bismuth borate.", "electronic_dielectric_constant": 4.4, "static_dielectric_constant": 20.6, "mean_born_charges_e": {"Hf": 4.97, "O": -2.51, "Zr": 5.09}}, "run_times": ["r²SCAN+rVV10 relaxation, perturbation theory with a field and Allen–Feldman sums in our DFT code (102 atoms): 1,069 s on 16 vCPUs (AMD EPYC)."]}